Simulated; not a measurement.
{"formula": "Ca2Pt3Si", "space_group": "R-3m", "property": "electron–phonon coupling and superconductivity", "method": {"name": "Harmonic phonons and their coupling to the electrons by linear response in r²SCAN, without spin–orbit coupling, and then the isotropic Eliashberg equations, with an assumed μ* of 0.13, the conventional value (arXiv:cond-mat/9604124), which we take at the phonons' root mean square energy", "program": "dft", "known_error": "In our tests on 39 superconductors it gave 0.3 to 5.5 times the measured transition temperature, and typically 1.3 times, on 20 its λ was typically 1.5 times the value inferred from experiment, and a few metals that hardly superconduct, or don't, got transitions of up to 12 K."}, "notes": ["The mesh of phonons stands for a supercell 12 Å wide. The electrons' smearing of 0.4 eV, with which the phonons were calculated, can hide a weak charge-density wave. For the sums over the Fermi surface, the phonons and their coupling were interpolated onto a much denser mesh.", "Spin–orbit coupling is left out, which may matter with Pt.", "Our own script gets the gap at 0 K, which is Δ and not 2Δ, from the isotropic transition by Mitrović's fit, the coherence length from that gap, and the penetration depth from λ and the plasma energy, as means over directions for a crystal without defects."], "caution": "Some of these results are doubtful; see the notes after them.", "values": {"electron_phonon_coupling_lambda": 0.47, "lambda_by_the_element_that_moves": {"Ca": 0.1, "Pt": 0.28, "Si": 0.09}, "three_lowest_branches_share_of_lambda_percent": 28, "most_strongly_coupled_share_of_the_zone_that_gives_half_of_lambda_percent": 42, "superconducting_temperature_K": 0.8, "superconducting_temperature_at_other_mu_star_K": {"0.10": 1.5, "0.16": 0.38}, "superconducting_temperature_anisotropic_K": 1.2, "superconducting_temperature_by_mcmillans_formula_K": 0.95, "superconducting_temperature_by_allen_and_dynes_formula_K": 0.97, "superconducting_gap_meV": 0.12, "gap_spread_percent": 92, "london_penetration_depth_nm": 48, "coherence_length_nm": 720, "sommerfeld_coefficient_with_phonon_enhancement_mJ_per_K2_per_mol_of_formula_units": 9.2, "states_of_both_spins_at_fermi_level_per_eV_per_atom": 0.44, "plasma_energy_eV": 5.0, "root_mean_square_fermi_speed_1e6_m_per_s": 0.62, "coupling_weighted_logarithmic_mean_phonon_energy_meV": 15, "coupling_weighted_root_mean_square_phonon_energy_meV": 19, "lambda_times_mean_square_phonon_energy_meV2": 180, "phonon_energy_below_which_half_of_lambda_lies_meV": 15, "highest_phonon_energy_meV": 39}, "structure": {"cell": {"a": 5.572, "c": 11.991}, "sites": [["Ca", "6c", 0, 0, 0.3747], ["Pt", "9d", 0.5, 0, 0.5], ["Si", "3a", 0, 0, 0]], "relaxed_in": "r²SCAN", "starting_structure": "a calculated one from the Open Quantum Materials Database"}, "ground_state": {"method": "r²SCAN", "program": "dft", "energy_above_hull_meV_per_atom": 5, "magnetic_order": "none"}, "notes_on_the_results": {"notes": ["The anisotropic transition temperature is from equations that let the gap vary over the Fermi surface, and follow the density of states away from the Fermi level. At a quarter of that temperature, the middle 90% of the states at the Fermi level have gaps of 0.07 to 0.22 meV, a spread of 92% of their mean.", "With an eighth of the points on the mesh for the Fermi surface, λ comes out within 1%, and the transition within 0.1 K. The full mesh's density of states is within 3% of the converged one. The phonons' own mesh wasn't refined. At q = (0, 0, 1.5) and q = (0.5, 0, 0.5) in the reciprocal axes of the cell that is given, where a distortion would double the primitive cell, the phonons are merely interpolated, so an instability there could be missed."]}, "run_times": {"this_property": ["r²SCAN single point, 2 runs (6 atoms): 5 s (80 k-points) and 15 s (10×10×10 k-mesh) on 4 vCPUs (Intel Xeon).", "r²SCAN relaxation (6 atoms, 500 k-points, 2 steps): 10 s on 4 vCPUs (Intel Xeon).", "r²SCAN DFPT electron–phonon coupling with its ground state, Boltzmann resistivity and Eliashberg equations (6 atoms, 432 k-points, 16-point q-mesh, 8,192-point fine k- and q-mesh): 13 min on 60 vCPUs (Intel Xeon).", "Together these used 13 vCPU-hours."]}}